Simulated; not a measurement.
{"formula": "C13H12ClNO3S", "space_group": "P-1", "property": "band gap", "method": {"name": "HSE06, without phonons or spin–orbit coupling, but for the values that name the coupling", "program": "dft", "known_error": "In our tests on crystals of molecules or rare-gas atoms, HSE06's gap was 2 to 4.6 eV narrower than our G₀W₀'s and 3.8 narrower than one measured band gap, though 0.3 above one edge of absorption."}, "notes": ["HSE06's band edges were sought on its k-mesh, at points where the ground state's bands lie at or near their edges, and where its own levels pointed to a narrower gap. So a place that symmetry doesn't fix is usually taken from those bands, and is only rough.", "Coordinates of k are in the reciprocal axes of the conventional cell."], "values": {"band_gap_eV": 4.15, "gap_type": "indirect", "valence_top_at": "zone-boundary point k = (0, 0.5, 0.5)", "conduction_bottom_at": "near k = (0.23, 0, −0.08)", "least_direct_gap_eV": 4.19, "least_direct_gap_at": "near k = (0, 0.28, 0.08)", "band_gap_with_spin_orbit_eV": 4.15}, "structure": {"cell": {"a": 7.975, "b": 8.678, "c": 10.484, "alpha": 77, "beta": 75.77, "gamma": 66.89}, "sites": [["C", "2i", 0.0148, 0.1219, 0.3349], ["C", "2i", 0.0807, 0.2757, 0.5151], ["C", "2i", 0.0997, 0.6833, 0.5022], ["C", "2i", 0.1303, 0.7627, 0.5913], ["C", "2i", 0.1946, 0.0837, 0.3524], ["C", "2i", 0.1923, 0.4848, 0.1203], ["C", "2i", 0.227, 0.1592, 0.4431], ["C", "2i", 0.2172, 0.3665, 0.0403], ["C", "2i", 0.241, 0.6247, 0.0626], ["C", "2i", 0.2871, 0.39, 0.9051], ["C", "2i", 0.2788, 0.1313, 0.872], ["C", "2i", 0.3161, 0.6487, 0.9288], ["C", "2i", 0.3383, 0.532, 0.8489], ["H", "2i", 0.0151, 0.9393, 0.7315], ["H", "2i", 0.1081, 0.3326, 0.5861], ["H", "2i", 0.137, 0.466, 0.2255], ["H", "2i", 0.1353, 0.1568, 0.9224], ["H", "2i", 0.2153, 0.5943, 0.4459], ["H", "2i", 0.1776, 0.2578, 0.0846], ["H", "2i", 0.3096, -0.0084, 0.298], ["H", "2i", 0.3665, 0.1261, 0.4586], ["H", "2i", 0.3057, 0.0666, 0.7876], ["H", "2i", 0.3614, 0.7544, 0.8874], ["H", "2i", 0.3719, 0.0528, 0.942], ["H", "2i", 0.448, 0.4413, 0.6694], ["O", "2i", 0.3125, 0.2847, 0.8187], ["O", "2i", 0.3548, 0.8547, 0.6703], ["O", "2i", 0.4803, 0.6837, 0.4846], ["N", "2i", 0.422, 0.544, 0.7135], ["S", "2i", 0.3582, 0.7209, 0.6092], ["Cl", "2i", 0.2152, 0.7742, 0.1596]], "relaxed_in": "r²SCAN+rVV10", "starting_structure": "a measured one from the Crystallography Open Database"}, "ground_state": {"method": "r²SCAN+rVV10", "program": "dft", "energy_above_hull_meV_per_atom": 279, "band_gap_eV": 3.36, "magnetic_order": "none"}, "notes_on_the_results": {"notes": ["Spin–orbit coupling doesn't change the gap in r²SCAN on this structure, and so is taken not to change HSE06's.", "The remaining notes are on the crystal's structure and ground state.", "Its volume ends 6% smaller than in the measured structure from which it began. The calculation leaves out thermal and zero-point expansion."]}, "run_times": {"this_property": ["HSE06 single point with band energies (62 atoms, 12 k-points, bands at 8 k-points): 55 s on 32 vCPUs (Intel Xeon).", "r²SCAN single point, 2 runs (62 atoms): 8 s (18 k-points) and 22 s (60 k-points) on 16 vCPUs (AMD EPYC).", "r²SCAN single point with band energies, 3 runs (62 atoms, 18 k-points): from 13 s (bands at 15 k-points) to 35 s (bands at 87 k-points) on 16 vCPUs, summing to 71 s.", "r²SCAN+SOC single point with band energies (62 atoms, 18 k-points, with a search for the band edges over many further k-points): 39 s on 16 vCPUs (AMD EPYC).", "Together these used 67 vCPU-minutes.", "Of these, the runs added for a study of the band edges with spin–orbit coupling (methods run: r²SCAN, r²SCAN+SOC) used 37 vCPU-minutes.", "A calculation may also rest on runs that weren't added for it."]}}